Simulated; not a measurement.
{"formula": "Ti4C2S", "space_group": "Cmcm", "property": "orbital make-up of the electronic states", "method": {"name": "r²SCAN, with Löwdin's projections of the states", "program": "our DFT code", "known_error": "In our tests on 61 crystals, our DFT code and VASP agreed within 0.05 eV on a centre and 1 point on a share nine times in ten, but another choice of orbitals often changes a share by 10 to 60% of itself, and typically moves a centre by 0.1 eV, or by 0.3 for an early metal's d and 0.7 for a metal's p."}, "notes": ["Our DFT code projects the states on free atoms' orbitals, made orthogonal by Löwdin's method, and our own script averages over energy, so counts and shares are approximate.", "A shell's centre is the mean energy of the middle 80% of its filled states, over all its element's atoms, and its marks are the means around their 10% and 90% points. Its count includes its share of the bonds, so a formally empty shell has one too.", "Energies are from the Fermi level, and states are counted down to −17 eV. A shell may have gaps between its marks, so its centre is a mean and needn't be a level. Weight in a distant band can pull a mark far out, and the centre too.", "Densities of states are of both spins, and are converged to about 5%, except beside narrow peaks and in dips. Those at the Fermi level are averaged over about 0.1 eV, so beside a steep edge they take in its tail.", "The rest of the states lies in shells that aren't named, such as most elements' outer s, or in no orbital, as between the atoms. Most metals' empty p shells aren't projected on, so their neighbours' counts and shares take in part of that weight."], "values": {"filled_shells": {"Ti 3d": {"electrons_per_atom": 2.9, "centre_eV": -2.73, "lower_mark_eV": -7.6, "upper_mark_eV": -0.5}, "C 2p": {"electrons_per_atom": 3.4, "centre_eV": -3.66, "lower_mark_eV": -5.1, "upper_mark_eV": -2.5}, "S 3p": {"electrons_per_atom": 4.6, "centre_eV": -6.2, "lower_mark_eV": -7.4, "upper_mark_eV": -4.2}}, "states_at_the_fermi_level_per_eV_per_atom": 0.55, "mean_states_per_eV_per_atom_in_ranges_from_the_fermi_level": {"−1.5 to 0 eV": 0.46, "−0.3 to 0 eV": 0.42, "0 to 0.3 eV": 0.63, "0 to 1.5 eV": 0.67}, "shares_at_the_fermi_level_percent": {"Ti 3d": 87, "C 2p": 4, "S 3p": 2, "the rest": 7}, "states_at_the_fermi_level_per_eV_per_atom_of_its_element": {"Ti 3d": 0.83, "C 2p": 0.084, "S 3p": 0.088}}, "structure": {"cell": {"a": 3.161, "b": 10.286, "c": 10.602}, "sites": [["Ti", "4a", 0, 0, 0], ["Ti", "4c", 0, 0.432, 0.25], ["Ti", "8f", 0, 0.2639, 0.6098], ["C", "8f", 0, 0.3643, 0.063], ["S", "4c", 0, 0.1079, 0.25]], "relaxed_in": "r²SCAN", "starting_structure": "a calculated one from the Alexandria database"}, "ground_state": {"method": "r²SCAN", "program": "our DFT code", "energy_above_hull_meV_per_atom": 47, "magnetic_order": "none"}, "notes_on_the_results": {"notes": ["Within 1.5 eV of the Fermi level the density of states, per eV and atom and averaged over about 0.1 eV, is highest (0.83) at the upper end of that range. Within 1.5 eV of the Fermi level it is lowest (0.36) at −0.50 eV."]}, "run_times": {"this_property": ["Our DFT code, r²SCAN single point with density of states (14 atoms, 576 k-points, 3,388-point k-mesh for the density of states): 50 s on 16 vCPUs (AMD EPYC)."]}}